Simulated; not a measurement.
{"formula": "Zr4ZnGeC2", "space_group": "P-6m2", "property": "electric field gradients and quadrupole couplings", "method": {"name": "r²SCAN", "program": "dft", "known_error": "In our tests on 74 crystals, 83 quadrupole couplings of various elements lay typically 10% from the measured ones, and within 25% four times in five, though small ones can be far off."}, "notes": ["The gradients are for atoms at rest. Vzz is the tensor's principal value of largest size. A coupling is the size of eQVzz/h, for the isotope's tabulated quadrupole moment Q (Stone, IAEA, INDC(NDS)-0833, 2021). A site's number counts its element's sites in the structure's order.", "At Zr1, Zr2, Ge and C, a coarser mesh of k-points may change the gradient by up to a quarter, or by 0.04 × 10²¹ V/m² where it is small."], "values": {"sites": {"Zr1": {"Vzz_1e21_V_per_m2": 1.25, "asymmetry": 0.0, "isotope": "91Zr", "quadrupole_coupling_size_MHz": 5.32, "highest_NQR_line_MHz": 1.6}, "Zr2": {"Vzz_1e21_V_per_m2": 4.65, "asymmetry": 0.0, "isotope": "91Zr", "quadrupole_coupling_size_MHz": 19.8, "highest_NQR_line_MHz": 5.93}, "Zn": {"Vzz_1e21_V_per_m2": -11.6, "asymmetry": 0.0, "Vzz_axis": "along c", "isotope": "67Zn", "quadrupole_coupling_size_MHz": 34.3, "highest_NQR_line_MHz": 10.3}, "Ge": {"Vzz_1e21_V_per_m2": -22.5, "asymmetry": 0.0, "isotope": "73Ge", "quadrupole_coupling_size_MHz": 107, "highest_NQR_line_MHz": 17.8}, "C": {"Vzz_1e21_V_per_m2": 0.09, "asymmetry": 0.0}}}, "structure": {"cell": {"a": 3.332, "c": 14}, "sites": [["Zr", "2g", 0, 0, 0.3453], ["Zr", "2h", "1/3", "2/3", 0.1638], ["Zn", "1a", 0, 0, 0], ["Ge", "1d", "1/3", "2/3", 0.5], ["C", "2i", "2/3", "1/3", 0.2543]], "relaxed_in": "r²SCAN", "starting_structure": "a calculated one from the Open Quantum Materials Database"}, "ground_state": {"method": "r²SCAN", "program": "dft", "energy_above_hull_meV_per_atom": 123, "magnetic_order": "none"}, "run_times": {"this_property": ["r²SCAN single point with electric field gradients (8 atoms, 3,750 k-points): 37 s on 16 vCPUs (Intel Xeon).", "r²SCAN single point with electric field gradients (8 atoms, 1,805 k-points): 40 s on 4 vCPUs (Intel Xeon).", "Together these used 13 vCPU-minutes."]}}